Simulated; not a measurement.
{"formula": "SrSO4", "space_group": "Pnma", "property": "Seebeck coefficient against doping and temperature", "of": {"carriers": "electrons"}, "method": {"name": "Boltzmann equation at a constant relaxation time, on r²SCAN's bands with spin–orbit coupling", "program": "The DFT code and BoltzTraP2 26.3.1", "known_error": "In our only tests with gaps over 1 eV in r²SCAN, on three oxides and TiCoSb, whose gaps reach 2.2 eV, it fell short of all 14 measured coefficients, typically by a third. Our checks add no k-points between the lines that a note describes, so a value can occasionally be off by several times what they show, above all where many bands cross near an edge, as in a supercell."}, "notes": ["Each mass is that of one parabolic band with as many electrons and the same conductivity or Seebeck coefficient.", "The values without an axis are for grains of all orientations side by side.", "While one sign of carrier conducts, the coefficient depends on how the relaxation time changes with energy, and not on its length. The second set of values has scattering in proportion to the density of states, which in doped crystals missed measurements by more, nearly always falling short, and sometimes had the wrong sign.", "The highest power factor is sought among the dopings of 10¹⁷ to 10²¹ per cm³ that give the coefficient the carriers' own sign, and leave the Fermi level within 0.5 eV of the gap.", "Doping only moves the Fermi level in the static crystal's bands, which is crude at 10²¹ per cm³. Phonon drag and polarons are left out, and whether the crystal can be so doped or so heated isn't calculated.", "The remaining notes are on the crystal's structure and ground state.", "The gap in r²SCAN is typically 20 to 30% too narrow, by our tests."], "caution": "Some of these results are doubtful; see the notes after them.", "structure": {"cell": {"a": 8.361, "b": 5.353, "c": 6.883}, "sites": [["Sr", "4c", 0.1838, 0.25, 0.1572], ["S", "4c", 0.0629, 0.25, 0.6842], ["O", "4c", 0.1952, 0.25, 0.542], ["O", "4c", 0.4057, 0.25, 0.9095], ["O", "8d", 0.0781, 0.0249, 0.8104]], "relaxed_in": "r²SCAN", "starting_structure": "a measured one from the Crystallography Open Database"}, "values": {"net_doping_per_cm3": [1e+18, 1e+19, 1e+20, 1e+21], "seebeck_coefficient_microvolt_per_K": {"300 K": [-402, -211, -67, null], "600 K": [-492, -296, -122, null], "900 K": [-544, -348, -164, null]}, "seebeck_coefficient_with_scattering_by_density_of_states_microvolt_per_K": {"300 K": [-357, -170, -43, null], "600 K": [-444, -250, -85, null], "900 K": [-495, -298, -119, null]}, "seebeck_coefficient_by_axis_microvolt_per_K": {"a": {"300 K": [-402, -211, -67, null], "600 K": [-492, -296, -122, null], "900 K": [-544, -348, -163, null]}, "b": {"300 K": [-402, -212, -68, null], "600 K": [-493, -297, -124, null], "900 K": [-547, -350, -167, null]}, "c": {"300 K": [-401, -210, -66, null], "600 K": [-490, -295, -120, null], "900 K": [-541, -344, -159, null]}}, "conductivity_over_relaxation_time_1e18_per_ohm_m_s": {"300 K": [0.057, 0.56, 5.4, null], "600 K": [0.055, 0.55, 5.3, null], "900 K": [0.053, 0.53, 5.1, null]}, "conductivity_over_relaxation_time_by_axis_1e18_per_ohm_m_s": {"a": {"300 K": [0.057, 0.57, 5.4, null], "600 K": [0.055, 0.55, 5.3, null], "900 K": [0.053, 0.53, 5.2, null]}, "b": {"300 K": [0.058, 0.58, 5.6, null], "600 K": [0.057, 0.57, 5.5, null], "900 K": [0.056, 0.55, 5.4, null]}, "c": {"300 K": [0.055, 0.54, 5.2, null], "600 K": [0.053, 0.53, 5.1, null], "900 K": [0.051, 0.51, 4.8, null]}}, "fermi_level_above_the_conduction_band_bottom_eV": {"300 K": [-0.05, 0.01, 0.15, null], "600 K": [-0.17, -0.04, 0.14, null], "900 K": [-0.3, -0.12, 0.11, null]}, "conductivity_mass_in_electron_masses": {"300 K": [0.5, 0.5, 0.52, null], "600 K": [0.51, 0.51, 0.53, null], "900 K": [0.53, 0.53, 0.55, null]}, "seebeck_mass_in_electron_masses": {"300 K": [0.49, 0.49, 0.5, null], "600 K": [0.49, 0.49, 0.5, null], "900 K": [0.49, 0.5, 0.5, null]}, "highest_power_factor_over_relaxation_time_1e10_W_per_m_K2_s": {"300 K": 2.9, "600 K": 8.0, "900 K": 14}, "doping_at_that_power_factor_per_cm3": {"300 K": 3e+19, "600 K": 8e+19, "900 K": 1e+20}, "seebeck_coefficient_at_that_power_factor_microvolt_per_K": {"300 K": -131, "600 K": -134, "900 K": -142}, "gap_of_these_bands_eV": 6.98}, "ground_state": {"method": "r²SCAN", "program": "dft", "energy_above_hull_meV_per_atom": 0, "magnetic_order": "none"}, "notes_on_the_results": {"notes": ["The bands have a gap of 6.98 eV, against a gap of 6.98 eV without spin–orbit coupling.", "Within 0.3 eV of their bottom, the conduction bands have minima at Γ (one valley).", "The sums count the calculated bands' states within 1.2 eV of the band edges, with BoltzTraP2's limit on the Fermi function's argument (fd._FD_XMAX) set to 60. For the second set, our script finds the mean squared velocity at each energy in bins of 0.005 meV, on up to eight randomly shifted k-meshes.", "BoltzTraP2 interpolated the bands from 281 k-points that symmetry leaves distinct, and misses further points near the edges by about 2 meV. The crystal's lattice planes lie up to 8.4 Å apart, so each k-point near a band edge was put on a line of 12 across the zone, at right angles to those planes. As a check, the sums were repeated with lines of half as many, and with a Fourier series that is smoother from one line to the next, each time with other random shifts. That changes the given tables of Seebeck coefficients and conductivities by 4% or less, with a coefficient's size taken as at least 86 μV/K and at most 500.", "A null Seebeck coefficient at one doping is where the Fermi level would lie over 0.5 eV beyond the gap, which wasn't calculated."]}, "run_times": {"this_property": ["r²SCAN+SOC single point with band energies, 4 runs (24 atoms, 36 k-points): from 23 s (bands at 30 k-points) to 6.2 min (bands at 186 k-points) on 16 vCPUs, summing to 7.8 min.", "BoltzTraP2, band interpolation and Boltzmann transport, 3 runs (24 atoms, 16 bands): from 24 s (194 irreducible k-points) to 28 s (281 irreducible k-points) on 4 vCPUs (AMD EPYC), summing to 77 s.", "BoltzTraP2, band interpolation and search for valleys (24 atoms, 16 bands, 101 irreducible k-points): 4 s on 4 vCPUs (AMD EPYC).", "Together these used 2.2 vCPU-hours."]}}